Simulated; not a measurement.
{"formula": "Fe4Al11", "space_group": "P-1", "property": "magnetic moments under pressure", "method": {"name": "r²SCAN, from cells of slightly less and more volume with the shape and atoms relaxed, at 0 K", "program": "dft", "known_error": "In our tests of r²SCAN on three strongly magnetic metals, the net moment's fall with pressure was within 12% of the measured one in two of them, but three times too small in YFe₂, and in 29 crystals whose d ln m/d ln V was 1 or more, another meta-GGA found no magnetic order in half, and typically differed by a factor of two in the rest."}, "notes": ["The remaining notes are on the crystal's structure and ground state.", "r²SCAN puts the magnetic metals Cr, Fe and Co too low in energy beside many of their compounds, so one that has been made can seem unstable, most of all where that element is among its competing phases.", "r²SCAN can give a metal moments that are too large, or that the real one lacks, and can choose the wrong order."], "caution": "The crystal's structure or ground state is in some doubt; see the notes after the results.", "structure": {"cell": {"a": 4.967, "b": 4.97, "c": 8.656, "alpha": 75.23, "beta": 89.34, "gamma": 79.89}, "sites": [["Fe", "2i", 0.2934, 0.846, 0.6006], ["Fe", "2i", 0.3301, 0.6174, 0.1313], ["Al", "1a", 0, 0, 0], ["Al", "2i", 0.0458, 0.8253, 0.3228], ["Al", "2i", 0.1569, 0.5322, 0.87], ["Al", "2i", 0.1938, 0.2704, 0.3733], ["Al", "2i", 0.4359, 0.3279, 0.6284], ["Al", "2i", 0.4841, 0.1127, 0.1249]], "relaxed_in": "r²SCAN", "starting_structure": "a guess, made by putting other elements into another crystal's structure, and relaxing or resizing it with learned potentials"}, "values": {"log_moment_slope_with_log_volume": 1.76, "hydrostatic_bulk_modulus_GPa": 134}, "ground_state": {"method": "r²SCAN", "program": "dft", "energy_above_hull_meV_per_atom": 24, "magnetic_order": "ferromagnetic", "kind_of_order_is_decided_in_this_method": false}, "notes_on_the_results": {"notes": ["With 2% less and more volume (steps of 0.02 in ln V), and the shape and atoms relaxed, in the same magnetic order, the pressure changes by +2.81 and −2.54 GPa, which is a bulk modulus of 134 GPa. Each 1% of volume changes a by 0.35%, b by 0.33% and c by 0.32%, and the angles too.", "The integral of the spin density's size, which is 0.37 μB per atom, changes by −2.97% when squeezed and by +4.06% when stretched, so d ln m/d ln V is 1.76. The net moment changes by −0.024 and +0.071 μB per formula unit.", "The remaining notes are on the crystal's structure and ground state.", "The magnetic order is undecided, since the lowest states are too close to rank with confidence."]}, "run_times": {"this_property": ["r²SCAN relaxation in a fixed cell, 9 runs (15 atoms, 480 k-points, spin-polarised): from 56 s (2 steps) to 2.2 min (4 steps) on 16 vCPUs (AMD EPYC), summing to 14 min."]}}